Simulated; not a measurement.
{"formula": "FePd3Al4", "space_group": "P4/mmm", "property": "electric field gradients and quadrupole couplings", "method": {"name": "r²SCAN", "program": "our DFT code", "known_error": "In our tests on 74 crystals, none a known magnet or with a U, 83 quadrupole couplings lay typically 10% from the measured ones, but small ones can be far off, and in four salts with nearly degenerate d orbitals Fe's Mössbauer splittings were mostly 1.6 to 3 times too large."}, "notes": ["The gradients are for atoms at rest. Vzz is the tensor's principal value of largest size. A coupling is the size of eQVzz/h, for the isotope's tabulated quadrupole moment Q (Stone, IAEA, INDC(NDS)-0833, 2021). A site's number counts its element's sites in the structure's order.", "The gradients are those of the magnetic state, whose order, uneven filling of the orbitals or slight distortion can give a site a gradient or an asymmetry that the structure's symmetry forbids. Where it makes a site's atoms differ, the largest is given. An NQR line leaves out the hyperfine field of that order, which would split it.", "The remaining notes are on the crystal's structure and ground state.", "r²SCAN puts the magnetic metals Cr, Fe and Co too low in energy beside many of their compounds, so one that has been made can seem unstable, most of all where that element is among its competing phases.", "r²SCAN can give a metal moments that are too large, or that the real one lacks, and can choose the wrong order."], "caution": "Some of these results are doubtful; see the notes after them.", "structure": {"cell": {"a": 2.983, "c": 12.272}, "sites": [["Fe", "1a", 0, 0, 0], ["Pd", "1b", 0, 0, 0.5], ["Pd", "2g", 0, 0, 0.2434], ["Al", "2h", 0.5, 0.5, 0.1102], ["Al", "2h", 0.5, 0.5, 0.3716]], "relaxed_in": "r²SCAN", "starting_structure": "a calculated one from the Alexandria database"}, "values": {"sites": {"Fe": {"Vzz_1e21_V_per_m2": 2.43, "asymmetry": 0.0}, "Pd1": {"Vzz_1e21_V_per_m2": 2.64, "asymmetry": 0.0, "isotope": "105Pd", "quadrupole_coupling_size_MHz": 42.1, "highest_NQR_line_MHz": 12.6}, "Pd2": {"Vzz_1e21_V_per_m2": -0.62, "asymmetry": 0.0, "isotope": "105Pd", "quadrupole_coupling_size_MHz": 9.96, "highest_NQR_line_MHz": 2.99}, "Al1": {"Vzz_1e21_V_per_m2": 0.37, "asymmetry": 0.0, "Vzz_axis": "along c (towards a neighbouring Al)", "isotope": "27Al", "quadrupole_coupling_size_MHz": 1.32, "highest_NQR_line_MHz": 0.397}, "Al2": {"Vzz_1e21_V_per_m2": -0.12, "asymmetry": 0.0, "Vzz_axis": "along c", "isotope": "27Al", "quadrupole_coupling_size_MHz": 0.415, "highest_NQR_line_MHz": 0.125}}}, "ground_state": {"method": "r²SCAN", "program": "our DFT code", "energy_above_hull_meV_per_atom": 36, "magnetic_order": "antiferromagnetic"}, "notes_on_the_results": {"notes": ["At Al2, a coarser mesh of k-points changes the gradient by 15%.", "By Löwdin's projections, Al1's p orbital along the axis of Vzz holds 0.77 electrons, and the two across it 0.80 each on average; Al2's p orbital along the axis of Vzz holds 0.77 electrons, and the two across it 0.75 each on average. These counts move charge from anions to cations, so they compare only between sites with like neighbours, and to about 0.03 electron. In our tests an imbalance of under 0.2 electron followed the gradient poorly.", "The gradient at Pd1 and Pd2 is what is left of large parts that cancel. In our repeats of gradients over 0.3 × 10²¹ V/m² that passed our other checks, our DFT code's and VASP's sizes differed by over a quarter at 3 of 36 sites of Pd and 12 of 55 of Pt.", "At Fe, Pd1 and Pd2, a coarser mesh of k-points may change the gradient by up to a quarter, or by 0.04 × 10²¹ V/m² where it is small."]}, "run_times": {"this_property": ["Our DFT code, r²SCAN single point with electric field gradients, 2 runs (16 atoms, spin-polarised): 19 s (392 k-points) and 25 s (864 k-points) on 16 vCPUs (AMD EPYC).", "Our DFT code, r²SCAN single point (16 atoms, 392 k-points, spin-polarised): 26 s on 16 vCPUs (AMD EPYC).", "Together these used 19 vCPU-minutes."]}}